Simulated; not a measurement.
{"formula": "Sc2TiMnSi2", "space_group": "P-4m2", "property": "orbital make-up of the electronic states", "method": {"name": "r²SCAN, with Löwdin's projections of the states", "program": "our DFT code", "known_error": "In our tests on 61 crystals, our DFT code and VASP agreed within 0.05 eV on a centre and 1 point on a share nine times in ten, but another choice of orbitals often changes a share by 10 to 60% of itself, and typically moves a centre by 0.1 eV, or by 0.3 for an early metal's d and 0.7 for a metal's p."}, "notes": ["Our DFT code projects the states on free atoms' orbitals, made orthogonal by Löwdin's method, and our own script averages over energy, so counts and shares are approximate.", "A shell's centre is the mean energy of the middle 80% of its filled states, over all its element's atoms, and its marks are the means around their 10% and 90% points. Its count includes its share of the bonds, so a formally empty shell has one too.", "Energies are from the Fermi level, and states are counted down to −12 eV, or −17 for Sc 3d, Ti 3d and Si 3p. A shell may have gaps between its marks, so its centre is a mean and needn't be a level. Weight in a distant band can pull a mark far out, and the centre too.", "Densities of states are of both spins, and are converged to about 5%, except beside narrow peaks and in dips. Those at the Fermi level are averaged over about 0.1 eV, so beside a steep edge they take in its tail.", "The rest of the states lies in shells that aren't named, such as most elements' outer s, or in no orbital, as between the atoms. Most metals' empty p shells aren't projected on, so their neighbours' counts and shares take in part of that weight.", "The d shell of Sc is wide enough to take in part of the neighbours' states, so its weight in the filled states and at the Fermi level can be too high.", "The remaining notes are on the crystal's structure and ground state.", "r²SCAN can give a metal moments that are too large, or that the real one lacks, and can choose the wrong order."], "structure": {"cell": {"a": 3.848, "c": 7.039}, "sites": [["Sc", "2g", 0, 0.5, 0.3454], ["Ti", "1a", 0, 0, 0], ["Mn", "1b", 0.5, 0.5, 0], ["Si", "2g", 0, 0.5, 0.7498]], "relaxed_in": "r²SCAN", "starting_structure": "a calculated one from the Open Quantum Materials Database"}, "values": {"filled_shells": {"Sc 3d": {"electrons_per_atom": 1.9, "centre_eV": -1.8, "lower_mark_eV": -5.4, "upper_mark_eV": -0.3}, "Ti 3d": {"electrons_per_atom": 3.0, "centre_eV": -1.8, "lower_mark_eV": -4.6, "upper_mark_eV": -0.4}, "Mn 3d": {"electrons_per_atom": 5.7, "centre_eV": -2.53, "lower_mark_eV": -3.9, "upper_mark_eV": -0.8}, "Si 3p": {"electrons_per_atom": 3.4, "centre_eV": -2.7, "lower_mark_eV": -4.5, "upper_mark_eV": -1.0}}, "states_at_the_fermi_level_per_eV_per_atom": 0.53, "mean_states_per_eV_per_atom_in_ranges_from_the_fermi_level": {"−1.5 to 0 eV": 0.73, "−0.3 to 0 eV": 0.49, "0 to 0.3 eV": 0.68, "0 to 1.5 eV": 0.76}, "shares_at_the_fermi_level_percent": {"Sc 3d": 42, "Ti 3d": 24, "Mn 3d": 17, "Si 3p": 8, "the rest": 10}, "states_at_the_fermi_level_per_eV_per_atom_of_its_element": {"Sc 3d": 0.67, "Ti 3d": 0.75, "Mn 3d": 0.55, "Si 3p": 0.12}}, "ground_state": {"method": "r²SCAN", "program": "our DFT code", "energy_above_hull_meV_per_atom": 1, "magnetic_order": "ferrimagnetic"}, "notes_on_the_results": {"notes": ["Within 1.5 eV of the Fermi level the density of states, per eV and atom and averaged over about 0.1 eV, is highest (1.24) at −1.15 eV. It stays above half of that from −1.58 to −0.88 eV, which reaches beyond those 1.5 eV. Within 1.5 eV of the Fermi level it is lowest (0.47) at −0.25 eV."]}, "run_times": {"this_property": ["Our DFT code, r²SCAN single point with density of states (6 atoms, 405 k-points, 2,890-point k-mesh for the density of states, spin-polarised): 35 s on 16 vCPUs (AMD EPYC)."]}}